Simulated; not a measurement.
{"formula": "Nb6MnRu5", "space_group": "Immm", "property": "relaxed structure and formation energy", "method": {"name": "r²SCAN", "program": "dft", "known_error": "On magnetic metals in our tests, it missed measured formation enthalpies by 0.08 eV per atom and volumes by 2% on average. Its competing phases and elements may have used any of our builds. Put on one zero, their energies agreed within 0.13 meV per atom in nine of ten, but about one magnetic run in fifty ended in another state."}, "notes": ["A learned potential took the relaxation's first steps, and DFT finished it. No distortion of lower symmetry was looked for, except any that an order of spins or orbitals brings, so the crystal may be unstable against one.", "The hull is built from a list of measured and predicted phases of these elements, in the same method. Most of those were relaxed by a learned potential and then loosely by DFT, which in a few left the potential's cell as it was.", "In our tests the cohesive energies of 22 transition metals missed by 0.4 eV per atom on average, and a compound carries its elements' errors in proportion.", "The states at the Fermi level are averaged over about 0.1 eV.", "A label such as Nb1 counts that element's sites, in the structure's order.", "The formation energy is relative to bcc Nb, antiferromagnetic δ-Mn (lower in r²SCAN than its usual form) and hcp Ru.", "Our list of phases has no other structure of this formula, so none was compared.", "r²SCAN can give a metal moments that are too large, or that the real one lacks, and can choose the wrong order."], "structure": {"cell": {"a": 4.448, "b": 6.249, "c": 13.509}, "sites": [["Nb", "4g", 0, 0.2407, 0], ["Nb", "8l", 0, 0.2559, 0.3381], ["Mn", "2b", 0, 0.5, 0.5], ["Ru", "2c", 0.5, 0.5, 0], ["Ru", "4i", 0, 0, 0.1759], ["Ru", "4j", 0.5, 0, 0.3335]], "relaxed_in": "r²SCAN", "before_relaxation": {"source": "a calculated one from the Alexandria database", "space_group": "Immm", "cell": {"a": 4.45, "b": 6.257, "c": 13.674}, "sites": [["Nb", "4g", 0, 0.2329, 0], ["Nb", "8l", 0, 0.2599, 0.3412], ["Mn", "2b", 0, 0.5, 0.5], ["Ru", "2c", 0.5, 0.5, 0], ["Ru", "4i", 0, 0, 0.1835], ["Ru", "4j", 0.5, 0, 0.3349]]}}, "values": {"formation_energy_eV_per_atom": -0.201, "energy_above_hull_meV_per_atom": 93, "cohesive_energy_eV_per_atom": 6.31, "band_gap_eV": 0.0, "states_at_fermi_level_per_eV_per_atom": 0.79, "unenhanced_sommerfeld_coefficient_mJ_per_K2_per_mol_of_atoms": 1.87, "density_g_per_cm3": 9.89, "volume_Å3_per_atom": 15.64, "magnetic_order": "antiferromagnetic", "kind_of_order_is_decided_in_this_method": true, "net_moment_μB_per_formula_unit": 0.0, "dimensions_of_bonding": 3, "is_polar": false, "nearest_neighbours_Å": {"Nb–Mn": 2.67, "Nb–Ru": 2.7}, "neighbours": {"Nb1": "2 Mn at 2.68 Å, 6 Ru (2 at 2.75, 2 at 2.77 and 2 at 2.81 Å) and 6 Nb (1 at 3.01, 4 at 3.12 and 1 at 3.24 Å)", "Nb2": "1 Mn at 2.67 Å, 7 Ru at 2.70 to 2.78 Å and 6 Nb at 3.05 to 3.26 Å", "Mn": "8 Nb (4 at 2.67 and 4 at 2.68 Å) and 2 Ru at 3.12 Å", "Ru1": "8 Nb (4 at 2.71 and 4 at 2.75 Å), 2 Mn at 3.12 Å and 4 Ru at 3.16 Å", "Ru2": "8 Nb (4 at 2.70, 2 at 2.71 and 2 at 2.81 Å) and 4 Ru (2 at 3.08 and 2 at 3.13 Å)", "Ru3": "8 Nb (4 at 2.74, 2 at 2.77 and 2 at 2.78 Å) and 6 Ru (2 at 3.08, 2 at 3.13 and 2 at 3.16 Å)"}, "lowest_mixture_of_other_formulas": [{"formula": "Nb2Ru", "space_group": "P-3m1", "share_of_atoms": 0.5, "formation_energy_eV_per_atom": -0.275, "structure_is_from": "OQMD"}, {"formula": "NbMnRu2", "space_group": "Fm-3m", "share_of_atoms": 0.333, "formation_energy_eV_per_atom": -0.312, "structure_is_from": "the Materials Project"}, {"formula": "NbRu", "space_group": "Immm", "share_of_atoms": 0.167, "formation_energy_eV_per_atom": -0.309, "structure_is_by_analogy": true}], "energy_above_that_mixture_meV_per_atom": 93}, "run_times": {"relaxation_and_ground_state": ["The learned potential PET-OMat, first guess at the structure, which DFT may not use (12 atoms): 9 s on 4 vCPUs (AMD EPYC).", "r²SCAN single point, 2 runs (12 atoms): 21 s (243 k-points, light settings) and 30 s (48 k-points, spin-polarised) on 4 vCPUs (Intel Xeon).", "r²SCAN single point, 16 runs (spin-polarised): from 7 s (12 atoms, 243 k-points, light settings) to 4.4 min (48 atoms, 120 k-points, light settings) on 16 vCPUs, summing to 11 min.", "r²SCAN relaxation, 2 runs (spin-polarised): 20 s (12 atoms, 192 k-points, 6 steps) and 1.7 min (24 atoms, 240 k-points, 5 steps) on 16 vCPUs.", "r²SCAN single point (12 atoms, 192 k-points, spin-polarised, light settings): 2.6 min on 4 vCPUs (Intel Xeon).", "r²SCAN single point, 2 runs (12 atoms, 240 k-points, spin-polarised, light settings): 20 to 22 s each on 16 vCPUs (AMD EPYC).", "r²SCAN single point with band energies (24 atoms, 240 k-points, bands at 133 k-points, spin-polarised): 2.7 min on 16 vCPUs (Intel Xeon).", "Together these used 4.5 vCPU-hours."]}}